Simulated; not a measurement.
{"formula": "Fe2Cr(PO4)3", "space_group": "R-3c", "property": "magnetic ground state among collinear orders", "method": {"name": "r²SCAN+U (U = 2.5 eV on Fe and 1 eV on Cr)", "program": "dft", "known_error": "On oxides and halides with a U in our tests, it told rightly whether a magnet has a net moment or is an antiferromagnet in 158 of 184, missed measured ordered moments by 0.3 μB on average, and gave an order to 10 of 11 that really have none. Its competing phases and elements may have used any of our builds. Put on one zero, their energies agreed within 0.13 meV per atom in nine of ten, but about one magnetic run in fifty ended in another state."}, "notes": ["The moments are spins alone, and a site's is that within a sphere whose radius is about 0.4 of its atom's shortest bond.", "A label such as O1 counts that element's sites, in the structure's order.", "In our tests on oxides, the gap in r²SCAN with a U missed measured ones by 0.5 eV on average, and was about as often too wide as too narrow."], "caution": "Some of these results are doubtful; see the notes after them.", "structure": {"cell": {"a": 8.548, "c": 20.001}, "sites": [["Fe", "12c", 0, 0, 0.1464], ["Cr", "6b", 0, 0, 0], ["P", "18e", 0.2999, 0, 0.25], ["O", "36f", 0.0076, 0.1748, 0.9289], ["O", "36f", 0.0128, 0.2067, 0.3122]], "relaxed_in": "r²SCAN+U (U = 2.5 eV on Fe and 1 eV on Cr)", "starting_structure": "a calculated one from the Materials Project"}, "values": {"magnetic_order": "antiferromagnetic", "kind_of_order_is_decided_in_this_method": true, "net_moment_μB_per_formula_unit": 0.0, "site_moments_μB": {"Fe": [3.97, -3.97], "Cr": [2.52, -2.52], "O1": [0.05, -0.05], "O2": [0.09, -0.09]}, "list_of_orders": [{"order": "the ground state's order (spins opposed in all of the Cr–Fe pairs at 2.94 Å, all of the Fe–Fe pairs at 4.14 Å and all of the Cr–Cr pairs at 5.96 Å)", "energy_meV_per_magnetic_atom": -18.5}, {"order": "spins opposed in half of the Cr–Fe pairs at 2.94 Å, all of the Fe–Fe pairs at 4.14 Å and none of the Cr–Cr pairs at 5.96 Å", "energy_meV_per_magnetic_atom": -17.7}, {"order": "spins opposed in none of the Cr–Fe pairs at 2.94 Å, all of the Fe–Fe pairs at 4.14 Å and all of the Cr–Cr pairs at 5.96 Å", "energy_meV_per_magnetic_atom": -16.5}, {"order": "Cr opposed to Fe (spins opposed in all of the Cr–Fe pairs at 2.94 Å, none of the Fe–Fe pairs at 4.14 Å and none of the Cr–Cr pairs at 5.96 Å)", "energy_meV_per_magnetic_atom": -5.0}, {"order": "parallel spins", "energy_meV_per_magnetic_atom": 0}]}, "ground_state": {"method": "r²SCAN+U", "program": "dft", "energy_above_hull_meV_per_atom": 42}, "notes_on_the_results": {"notes": ["By their coarse meshes of k-points, the list's energies can be several meV off.", "Spins are opposed in all of the Cr–Fe pairs at 2.93 Å and in all of the Fe–Fe pairs at 4.14 Å. The spins form alternating (001) layers, 3.3 Å apart.", "This is the lowest state found from 20 collinear starts. The list's distances and energies, per Fe or Cr atom, are from rougher runs with fewer k-points, on the structure relaxed from parallel spins. With the two compared states relaxed and with the full k-points, this state lies 18.8 meV per Fe or Cr atom below parallel spins. The list leaves out further states, from −14.4 up."]}}